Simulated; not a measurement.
{"property": "capture of carriers at a defect's level", "host": "α-Al₂O₃", "formula": "Al2O3", "space_group": "R-3c", "defect": "an interstitial N", "symbol": "N_i", "level": "(+2/+1)", "series": ["Capture at the levels of N_i in α-Al₂O₃", "Capture at the (+2/+1) level of N_i in α-Al₂O₃, alone and with a neighbouring defect", "Capture at the (+2/+1) level of interstitials in α-Al₂O₃", "Capture at the (+2/+1) level of interstitial N, in several hosts"], "method": "Every value is calculated by DFT, and not measured, in our plane-wave PAW DFT code. Each is under its method's name: the screened hybrid HSE06; DD-r²SCAN, which is r²SCAN with a share of 1/ε∞ = 0.322 of unscreened exact exchange; the middle-range hybrid HISS; or plain r²SCAN, whose gap is too narrow. The cell has 190 sites, on r²SCAN's lattice, with one mean-value k-point and smooth cutoffs centred on 510 eV (HSE06 and HISS) and 540 eV (DD-r²SCAN and r²SCAN). Each charge's start came from a search of many sites, shapes and spins in r²SCAN and HSE06. HSE06 relaxed those starts. To find two states that a downhill path joins, one charge's structure is then given the other charge and relaxed. Each method relaxed both states at those spins, and followed each along the line through the minima, with closed shells kept unpolarised. Lower electronic states were searched for at both minima's structures, and not at the other points. The points take a looser SCF tolerance than the default, which moved a test's energy by under 0.2 meV. Where the carrier leaves its orbital on the defect, the difference of the two curves is extended as a straight line. Levels have Kumagai and Oba's correction (Phys. Rev. B 89, 195205), and count from that method's own band edges. The ions beyond the cell are added, as a second vibration that a point charge displaces, to the relaxation energies, Huang–Rhys factors, light, barriers and cross-sections. Cross-sections follow Alkauskas, Yan and Van de Walle (Phys. Rev. B 90, 075202), on each method's anharmonic curves. All take HSE06's electron–phonon coupling with the bands within 26 meV of the edge, uncorrected for the cell's charge, and a point charge's Sommerfeld factor at HSE06's harmonic mean mass. That analysis is by our own code. There is no spin–orbit coupling, dispersion term, vibrational entropy or narrowing of the gap by vibrations.", "lab_check": {"result": "This kind missed most of the marks that were set before it was compared with measurements. Only its levels passed. The figures are HSE06's, mostly for Si, Ge and GaN, and no gate oxide or silicon nitride was checked.", "levels": "Passed in HSE06 and DD-r²SCAN, and missed in the other two. 55 of 57 were found, and missed by 0.13 eV on average (10% of the gap), and by up to 0.67. DD-r²SCAN's missed by 0.13, HISS's by 0.18 and r²SCAN's by 0.28. Differences within a host missed by 0.14 eV, which is 90% of their mean size, though those over 0.2 eV had the right sign in 93% of pairs. The only three in oxides (Ga₂O₃ and ZnO) were all about 0.4 eV too shallow (34 to 71% of their depth). HSE06's gaps of GaN and AlN are 8% too narrow, and the other hybrids' 5 to 16% too wide. Oxides' gaps may be further off.", "relaxation_energies": "Missed. 20 were too large by 0.17 eV on average (53% of the measured mean), as an offset and not a factor, and the other hybrids' were larger still. In GaN about 0.07 eV of that comes from how the measured ones are defined. Changes within a host were good to 28%, and those over 0.1 eV had the right sign in 96% of pairs. Ten phonon energies were 37% too low, largely as they leave out the ions beyond the cell.", "light": "Missed. All 16 energies were too low, by 0.45 eV on average (17%; DD-r²SCAN's missed by 12% and HISS's by 11%) and by up to 1.3 in ZnO, though changes over 0.2 eV within a host all had the right sign. Ten widths in GaN were within 11% on average, but their order was unreliable.", "cross_sections": "Missed badly. 30 of 44 got a value. The 16 that release under three times their relaxation energy were off by a median factor of 10, and by up to 10⁵. The other 14 were off by a median factor of about 6,000, and by up to 10¹⁰ or more, nearly all too low, as were all 7 at attractive centres.", "barriers": "Missed. The cross-sections' own had a value for only 11, which missed by 0.02 eV on average, or as much as their size. Of the 16 classical barriers on the curves, 8 were under 0.1 eV, and the rest were 0.12 to 2.3 eV. So a high barrier or a small cross-section here doesn't show that the real capture is slow."}, "known_error": "A random sample, of 69 levels of 25 defects, was repeated in HSE06 in a cell about twice as large, at one k-point. In gaps over 2 eV the levels moved by 0.3% of the gap on average, the relaxation energies by 1.5% of their mean and the barriers by 5% of theirs. In narrower gaps those were 1.3%, 7% and 27%, the last mostly in a few cases. Cross-sections typically moved under twofold, but at worst by over 10⁵ (in Ge). By the later, fuller set of those repeats, about one in nine distances between the minima, and one in seven Huang–Rhys factors, moved by 10% or more. Searching 26 crossings in all coordinates changed their barriers by about 20% of their mean, and lowered 5 by over 0.1 eV. In a small cell, VASP's HSE06 repeated 172 sums of the two relaxation energies to 0.3% of their mean in the wider gaps, and to 0.5% in the narrower. In one more it ended in another electronic state, and was 55% higher. A barrier that rests on an extended curve is rough. Searching 47 defects again, with three times the random moves, found a state that was over 0.1 eV lower at 5 of their 154 stable charges (3%), all in oxides.", "definitions": "Q is the mass-weighted distance along the straight line from the higher charge's minimum (x = 0) to the lower's (x = 1). A charge's relaxation energy is its energy at the other's structure above its own minimum. Its phonon energy is from the cell's curvature along Q about that minimum, and its Huang–Rhys factor counts the phonons in its relaxation. A barrier on the curves is the least classical energy at which the two states meet, with the carrier at its band's edge. Tunnelling or a crossing off the line can make a real activation energy far lower, and a repulsive centre's field adds to it. Marcus's is (released − λ)²/4λ, for the mean relaxation energy λ, where the two are within twofold. A capture is inverted if it releases more than the final charge's relaxation energy. Light's energies are vertical ones, between the level and that band's edge. They're given where they lie in the gap and both charges keep the carrier on the defect, and don't show that it glows. A width is at half height, for a Gaussian. It takes one vibration along the line for all those in the cell, and so is narrower than they would give wherever soft and stiff ones both take part. A cross-section is for direct capture by many phonons alone, into one final structure, and is the coefficient over √(3kT/m), with the density-of-states mass. It leaves out capture through excited or hydrogen-like states, other vibrations, Auger capture and light, so a real one can be far larger. The carrier is taken to be in its band, though many oxides trap holes by themselves. A host's atom between the sites, with an empty site beside it, has sometimes just swung aside by about 1 Å, with its bonds whole. A small v is a vacancy.", "notes_with_values_in_HSE06_unless_they_name_another_method": ["Some of these results are doubtful; see the notes after them."], "band_gap_eV": {"HSE06": 8.11, "DD-r²SCAN": 10.15, "HISS": 9.45, "r²SCAN": 7.15}, "level_above_valence_band_eV": {"HSE06": 2.17, "DD-r²SCAN": 3.01, "HISS": 2.74, "r²SCAN": 1.15}, "distance_between_the_minima_u½Å": {"HSE06": 3.73, "DD-r²SCAN": 3.78, "HISS": 3.82, "r²SCAN": 3.56}, "longest_move_of_an_atom_Å": {"HSE06": 0.61, "DD-r²SCAN": 0.61, "HISS": 0.62, "r²SCAN": 0.57}, "part_of_each_relaxation_energy_from_ions_beyond_the_cell_eV": 0.39, "states": [{"charge": 2, "net_spin_μB": 1, "structure_in_HSE06": "One N lies between the sites, with 2 O at 1.32 to 1.36 Å and 1 Al at 1.92 Å. Of the host's other atoms, these have drawn apart: Al–O from 1.86 to 2.50 Å and O–Al from 1.97 to 2.73 Å.", "relaxation_is_a_rough_one_from_an_extended_curve_in": "r²SCAN", "relaxation_energy_eV": {"HSE06": 2.41, "DD-r²SCAN": 2.84, "HISS": 2.96, "r²SCAN": 1.89}, "phonon_energy_meV": {"HSE06": 99, "DD-r²SCAN": 106, "HISS": 110, "r²SCAN": 85}, "Huang_Rhys_factor": {"HSE06": 24.0, "DD-r²SCAN": 27.0, "HISS": 27.0, "r²SCAN": 21.0}}, {"charge": 1, "net_spin_μB": 2, "structure_in_HSE06": "One N lies 0.88 Å from a 4-fold site of O, with 1 O at 1.26 Å and 1 Al at 1.82 Å. Of the host's other atoms, these have drawn apart: Al–O from 1.86 to 2.63 Å.", "relaxation_is_a_rough_one_from_an_extended_curve_in": "HSE06", "relaxation_energy_eV": {"HSE06": 5.87, "DD-r²SCAN": 6.11, "HISS": 6.16, "r²SCAN": 5.44}, "phonon_energy_meV": {"HSE06": 53, "DD-r²SCAN": 53, "HISS": 53, "r²SCAN": 53}, "Huang_Rhys_factor": {"HSE06": 110.0, "DD-r²SCAN": 110.0, "HISS": 110.0, "r²SCAN": 99.0}}], "electron_capture": {"reaction": "N_i(+2) + e⁻ → N_i(+1)", "centre": "attractive", "energy_released_eV": {"HSE06": 5.95, "DD-r²SCAN": 7.14, "HISS": 6.71, "r²SCAN": 6.0}, "barrier_rests_on_an_extended_curve_in": "HSE06, DD-r²SCAN, HISS and r²SCAN", "barrier_on_the_curves_eV": {"HSE06": 0.0, "DD-r²SCAN": "0.0 to 0.4, by where the extension begins", "HISS": "0.0 to 0.2, by where the extension begins", "r²SCAN": 0.03}, "emitted_light_eV": {"DD-r²SCAN": 1.03, "HISS": 0.55, "r²SCAN": 0.56}, "absorbed_light_that_frees_the_carrier_eV": {"DD-r²SCAN": 9.98}, "direct_multiphonon_cross_section_at_300_K_cm²": {"HSE06": 1.3e-14, "r²SCAN": 7.6e-15}, "in_HSE06": {"coupling_eV_per_u½Å": 0.0096, "coupling_taken_at": "N_i(+1)", "Sommerfeld_factor_at_300_K": 20.0, "coefficient_at_300_K_cm³_per_s": 2.5e-07, "cross_section_cm²": {"150 K": 2.8e-14, "450 K": 8.5e-15}, "its_activation_energy_near_300_K_eV": -0.03}}, "hole_capture": {"reaction": "N_i(+1) + h⁺ → N_i(+2)", "centre": "repulsive", "energy_released_eV": {"HSE06": 2.17, "DD-r²SCAN": 3.01, "HISS": 2.74, "r²SCAN": 1.15}, "barrier_rests_on_an_extended_curve_in": "r²SCAN", "barrier_on_the_curves_eV": {"HSE06": 0.03, "DD-r²SCAN": 0.01, "HISS": 0.02}, "emitted_light_eV": {"DD-r²SCAN": 0.16}, "absorbed_light_that_frees_the_carrier_eV": {"DD-r²SCAN": 9.12, "HISS": 8.9, "r²SCAN": 6.59}, "no_cross_section": "No usable electron–phonon coupling was obtained."}, "agreement_between_methods": {"the_level_lies": {"in the gap's lower half": "HSE06, DD-r²SCAN, HISS and r²SCAN"}, "the_lower_barrier_on_the_curves_is": {"neither, within 0.05 eV or both too high": "HSE06", "the electron's": "r²SCAN"}, "the_electron's_capture_is": {"inverted": "HSE06, DD-r²SCAN, HISS and r²SCAN"}, "the_hole's_capture_is": {"not inverted": "HSE06, HISS and r²SCAN", "inverted": "DD-r²SCAN"}, "range_of_λ_among_the_hybrids_as_percent_of_its_mean": 10}, "atoms_in_HSE06": {"orbital_that_takes_the_carrier": "By Löwdin's projections at x = 0.5 and one k-point, which can make like atoms differ, it has 47% on N1 (mostly p), 29% on O2 (mostly p) and 11% on O1 (mostly p), and 1% on the half of the atoms that is furthest from the defect.", "bonds_and_near_distances_that_change_most_Å_from_+2_to_+1": ["O2–N1 1.362 → 2.334", "O2–Al5 2.728 → 1.995", "O2–Al4 2.156 → 1.993", "Al2–O6 1.810 → 1.966", "Al3–O2 2.031 → 1.879", "Al2–O1 1.947 → 2.087"], "columns": "atom | place at x = 0, in Å from the defect's middle | move to x = 1, in Å | moments at x = 0 and 1, in μB | Bader charges likewise", "nearest_atoms": ["N1 | 0.00 0.00 0.00 | 0.10 -0.22 0.30 | 0.58 1.16 | 0.15 -0.13", "O1 | 1.21 -0.19 0.51 | 0.11 -0.08 0.12 | 0.12 0.38 | -1.02 -0.95", "O2 | 0.08 0.83 -1.08 | -0.03 0.40 -0.45 | 0.09 0.07 | -1.03 -1.68", "Al1 | -1.05 -0.27 1.59 | -0.06 -0.02 0.06 | 0.02 0.07 | 2.58 2.58", "O3 | -1.79 1.22 0.71 | 0.01 -0.05 -0.02 | 0.03 0.03 | -1.70 -1.71", "O4 | 0.21 -1.71 -1.56 | 0.01 0.04 0.02 | 0.05 0.08 | -1.69 -1.68", "Al2 | 1.99 1.13 -0.69 | -0.21 0.06 -0.10 | 0.01 0.02 | 2.58 2.59", "O5 | -1.56 -1.80 0.69 | -0.04 -0.01 0.02 | 0.01 0.04 | -1.71 -1.70", "Al3 | -0.78 -0.40 -2.45 | 0.05 0.14 0.07 | 0.01 0.01 | 2.58 2.59", "Al4 | -0.77 2.55 -0.10 | 0.02 -0.08 -0.09 | 0.01 0.01 | 2.59 2.59", "O6 | 3.20 1.17 0.66 | -0.05 -0.01 -0.03 | 0.00 0.01 | -1.72 -1.71", "Al5 | -0.81 2.60 -2.95 | 0.08 -0.10 0.09 | 0.00 0.00 | 2.58 2.59"]}, "curves_in_HSE06": {"columns": "x | Q in u½Å | the cell's energy in eV above its own minimum, of N_i(+2) | of N_i(+1). Brackets mark a point that the curve leaves out, as one charge's electrons are changing their state there or before it, and a dash one that wasn't obtained.", "points": ["-0.30 | -1.14 | 2.670 | –", "-0.24 | -0.91 | 1.452 | –", "-0.17 | -0.65 | 0.619 | –", "-0.14 | -0.51 | 0.351 | (5.924)", "0.00 | 0.00 | 0.000 | (5.219)", "0.17 | 0.62 | 0.252 | 3.530", "0.33 | 1.24 | 0.707 | 2.020", "0.50 | 1.86 | 1.144 | 1.051", "0.67 | 2.48 | 1.501 | 0.458", "0.83 | 3.11 | 1.779 | 0.118", "1.00 | 3.73 | 2.020 | 0.000", "1.18 | 4.41 | 2.389 | 0.166", "1.34 | 5.01 | 2.951 | 0.639", "1.49 | 5.56 | 3.808 | 1.451", "1.63 | 6.06 | 5.045 | 2.666"]}, "host_crystal": {"primitive_cell_Å": ["-4.7596 0.0000 0.0000", "2.3798 -4.1219 0.0000", "-2.3798 1.3740 4.3321"], "supercell_matrix": [[-2, -3, -1], [0, 2, -1], [3, 0, -1]], "nearest_image_Å": 12.7, "means_over_directions_in_r²SCAN": {"optical_permittivity": 3.1, "static_permittivity": 10.1, "mean_longitudinal_optical_phonon_meV": 108}, "masses_of_one_band_and_valley_in_HSE06": {"electron": {"density_of_states": 0.38, "harmonic_mean": 0.38}, "hole": {"density_of_states": 2.1, "harmonic_mean": 0.9}}}, "notes_on_the_results": {"notes_with_values_in_HSE06_unless_they_name_another_method": ["The search for starts, in HSE06 or r²SCAN, met a state well under its own lowest N_i(+2), at this charge or another, in which the host had rearranged further or another defect had formed. That state wasn't taken as a start.", "The search for starts, in HSE06 or r²SCAN, met a state a little under its own lowest N_i(+1), at this charge or another, in which the host had rearranged further or another defect had formed. That state wasn't taken as a start.", "At the other charge's structure N_i(+1) has a lower electronic state than the one whose values are given: by 3.82 eV in DD-r²SCAN (net spin 0 μB), 4.12 eV in HISS (net spin 0 μB) and 3.30 eV in r²SCAN (net spin 0 μB).", "In HSE06, DD-r²SCAN and HISS an atom moves by over 0.6 Å, so one straight vibration describes the change only roughly.", "In DD-r²SCAN and HISS the carrier changes its orbital on the defect between the minima. The curves keep to one orbital, so barriers beyond that change are less sure."]}, "run_times": ["HSE06 relaxation and search for lower electronic states in our DFT code, 3 runs (191 atoms): 19 to 29 s each on one H100.", "HSE06 in our DFT code: both charges' relaxations, the points of both curves, and the searches for lower electronic states (191 atoms): 184 s on one H100.", "HSE06 relaxation of the perfect supercell, and band edges in the primitive cell, in our DFT code (190 atoms): 22 s on one H200.", "HSE06 electron–phonon couplings with the band edges in our DFT code (191 atoms): 133 s on one H100.", "DD-r²SCAN in our DFT code: both charges' relaxations, the points of both curves, and the searches for lower electronic states (191 atoms): 266 s on one H100.", "DD-r²SCAN relaxation of the perfect supercell, and band edges in the primitive cell, in our DFT code (190 atoms): 14 s on one H200.", "HISS in our DFT code: both charges' relaxations, the points of both curves, and the searches for lower electronic states (191 atoms): 248 s on one H100.", "HISS relaxation of the perfect supercell, and band edges in the primitive cell, in our DFT code (190 atoms): 28 s on one H200.", "r²SCAN in our DFT code: both charges' relaxations, the points of both curves, and the searches for lower electronic states (191 atoms): 782 s on 32 vCPUs (AMD EPYC 9755).", "r²SCAN relaxation of the perfect supercell, and band edges in the primitive cell, in our DFT code (190 atoms): 12 s on 32 vCPUs (AMD EPYC)."]}